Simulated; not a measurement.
{"formula": "Mg4Rh2Cu", "space_group": "R-3m", "property": "Bader charges", "method": {"name": "r²SCAN, with Bader's analysis of the density", "program": "our DFT code", "known_error": "In our tests on over 100 crystals, our DFT code's and VASP's mean charges of an element differed by 0.01 e in the median, and by about 0.3 e at most, in perchlorates, where our DFT code's match a calculation with all the electrons."}, "notes": ["A Bader charge is not an oxidation state: in a salt it's usually smaller, and in an alloy it also counts how the atoms share the space.", "Our own script averages the atoms' charges, and gives any maximum of the density on a bond between two like atoms of a non-metal or metalloid to those atoms.", "Electrons between the atoms, as in an electride, count as an atom's unless the density has a maximum there."], "structure": {"cell": {"a": 4.417, "c": 20.676}, "sites": [["Mg", "6c", 0, 0, 0.1308], ["Mg", "6c", 0, 0, 0.3874], ["Rh", "6c", 0, 0, 0.2614], ["Cu", "3a", 0, 0, 0]], "relaxed_in": "r²SCAN", "starting_structure": "a calculated one from the Alexandria database"}, "values": {"mean_charges_e": {"Mg": 1.51, "Rh": -2.67, "Cu": -0.71}, "mean_basin_volumes_Å3": {"Mg": 6.5, "Rh": 36.2, "Cu": 18.2}}, "ground_state": {"method": "r²SCAN", "program": "our DFT code", "energy_above_hull_meV_per_atom": 93, "magnetic_order": "none"}, "run_times": {"this_property": ["Our DFT code, r²SCAN single point with Bader charges (7 atoms, 864 k-points): 19 s on 4 vCPUs (AMD EPYC)."]}}